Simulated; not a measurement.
{"formula": "Y2NbIr4Ge3", "space_group": "P-4m2", "property": "orbital make-up of the electronic states", "method": {"name": "r²SCAN, with Löwdin's projections of the states", "program": "our DFT code", "known_error": "In our tests on 61 crystals, our DFT code and VASP agreed within 0.05 eV on a centre and 1 point on a share nine times in ten, but another choice of orbitals often changes a share by 10 to 60% of itself, and typically moves a centre by 0.1 eV, or by 0.3 for an early metal's d and 0.7 for a metal's p."}, "notes": ["Our DFT code projects the states on free atoms' orbitals, made orthogonal by Löwdin's method, and our own script averages over energy, so counts and shares are approximate.", "A shell's centre is the mean energy of the middle 80% of its filled states, over all its element's atoms, and its marks are the means around their 10% and 90% points. Its count includes its share of the bonds, so a formally empty shell has one too.", "Energies are from the Fermi level, and states are counted down to −12 eV, or −17 for Y 4d, Nb 4d, Ge 4s and Ge 4p. A shell may have gaps between its marks, so its centre is a mean and needn't be a level. Weight in a distant band can pull a mark far out, and the centre too.", "Densities of states are of both spins, and are converged to about 5%, except beside narrow peaks and in dips. Those at the Fermi level are averaged over about 0.1 eV, so beside a steep edge they take in its tail.", "The rest of the states lies in shells that aren't named, such as most elements' outer s, or in no orbital, as between the atoms. Most metals' empty p shells aren't projected on, so their neighbours' counts and shares take in part of that weight.", "The d shell of Y is wide enough to take in part of the neighbours' states, so its weight in the filled states and at the Fermi level can be too high.", "These states are calculated without spin–orbit coupling, which would split Ir 5d."], "structure": {"cell": {"a": 4.118, "c": 10.688}, "sites": [["Y", "2g", 0, 0.5, 0.2658], ["Nb", "1a", 0, 0, 0], ["Ir", "1c", 0.5, 0.5, 0.5], ["Ir", "1d", 0, 0, 0.5], ["Ir", "2g", 0, 0.5, 0.8574], ["Ge", "1b", 0.5, 0.5, 0], ["Ge", "2g", 0, 0.5, 0.6296]], "relaxed_in": "r²SCAN", "starting_structure": "a calculated one from the Alexandria database"}, "values": {"filled_shells": {"Y 4d": {"electrons_per_atom": 2.0, "centre_eV": -2.75, "lower_mark_eV": -7.5, "upper_mark_eV": -0.3}, "Nb 4d": {"electrons_per_atom": 4.2, "centre_eV": -3.01, "lower_mark_eV": -5.6, "upper_mark_eV": -0.4}, "Ir 5d": {"electrons_per_atom": 8.1, "centre_eV": -3.26, "lower_mark_eV": -5.4, "upper_mark_eV": -1.4}, "Ge 4s": {"electrons_per_atom": 1.3, "centre_eV": -9.85, "lower_mark_eV": -10.9, "upper_mark_eV": -4.8}, "Ge 4p": {"electrons_per_atom": 2.9, "centre_eV": -4.18, "lower_mark_eV": -6.3, "upper_mark_eV": -1.0}}, "states_at_the_fermi_level_per_eV_per_atom": 0.56, "mean_states_per_eV_per_atom_in_ranges_from_the_fermi_level": {"−1.5 to 0 eV": 0.55, "−0.3 to 0 eV": 0.47, "0 to 0.3 eV": 0.72, "0 to 1.5 eV": 0.42}, "shares_at_the_fermi_level_percent": {"Ir 5d": 27, "Nb 4d": 24, "Y 4d": 21, "Ge 4p": 15, "Ge 4s": 3, "the rest": 10}, "states_at_the_fermi_level_per_eV_per_atom_of_its_element": {"Y 4d": 0.6, "Nb 4d": 1.35, "Ir 5d": 0.38, "Ge 4s": 0.048, "Ge 4p": 0.28}}, "ground_state": {"method": "r²SCAN", "program": "our DFT code", "energy_above_hull_meV_per_atom": 56, "magnetic_order": "none"}, "notes_on_the_results": {"notes": ["Within 1.5 eV of the Fermi level the density of states, per eV and atom and averaged over about 0.1 eV, is highest (0.87) at the upper end of that range. Within 1.5 eV of the Fermi level it is lowest (0.12) at +1.20 eV."]}, "run_times": {"this_property": ["Our DFT code, r²SCAN single point with density of states (10 atoms, 324 k-points, 1,536-point k-mesh for the density of states): 37 s on 16 vCPUs (AMD EPYC)."]}}